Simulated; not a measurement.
{"formula": "Zn2GaAl5", "space_group": "Cmcm", "property": "plasma frequency and Fermi velocity", "method": {"name": "r²SCAN", "program": "The DFT code and BoltzTraP2 26.3.1", "known_error": "In our tests on 28 metals, its plasma frequencies missed the measured ones by 13% in the median and were mostly too high, most of all in the magnets Fe and FeSn, at 1.7 and 2.6 times the measured."}, "notes": ["BoltzTraP2 interpolated the bands from 12538 irreducible k-points. The sums over the Fermi surface are at 300 K, without spin–orbit coupling. The plasma frequency is Drude's, unscreened. All electrons are taken to have one mean free path λ, which isn't calculated. Correlations that make electrons heavier are left out."], "structure": {"cell": {"a": 3.909, "b": 11.796, "c": 11.801}, "sites": [["Zn", "8f", 0, 0.2452, 0.0822], ["Ga", "4c", 0, 0.7408, 0.25], ["Al", "4c", 0, 0.4069, 0.25], ["Al", "8f", 0, 0.0867, 0.5794], ["Al", "8f", 0, 0.4208, 0.5931]], "relaxed_in": "r²SCAN", "starting_structure": "a calculated one from the Alexandria database"}, "values": {"plasma_frequency_eV": 7.45, "rms_fermi_velocity_1e5_m_per_s": 10.5, "resistivity_times_mean_free_path_1e-16_ohm_m2": 9.92, "lowest_plasma_frequency_eV": 6.68, "highest_plasma_frequency_eV": 8.01, "resistivity_times_mean_free_path_along_best_axis_1e-16_ohm_m2": 8.55, "resistivity_times_mean_free_path_along_worst_axis_1e-16_ohm_m2": 11.9}, "ground_state": {"method": "r²SCAN", "program": "dft", "energy_above_hull_meV_per_atom": 87, "magnetic_order": "none"}, "notes_on_the_results": {"notes": ["The plasma frequency is 8.01 eV along a, 7.59 along c and 6.68 along b, with a root mean square of 7.45. On their own k-mesh, these sums have 0.32 states per eV and atom at the Fermi level.", "The resistivity times λ is 8.55 × 10⁻¹⁶ Ω m² along a, 9.81 along c and 11.9 along b, with a harmonic mean of 9.92.", "The remaining notes are on the crystal's structure and ground state.", "The crystal's relaxation began in space group P2_1/m with 16 atoms in the primitive cell, and ended within 0.03 Å of the higher symmetry of space group Cmcm."]}, "run_times": {"this_property": ["r²SCAN single point with band energies, 20 runs (16 atoms, 176 k-points): from 10 s (bands at 100 k-points) to 1.8 min (bands at 1,567 k-points) on 16 vCPUs, summing to 16 min.", "BoltzTraP2, band interpolation and Boltzmann transport, 4 runs (16 atoms, 11 bands): from 8 s (100 irreducible k-points) to 20 s (1,638 irreducible k-points) on 4 vCPUs (AMD EPYC), summing to 51 s.", "BoltzTraP2, band interpolation and Boltzmann transport, 2 runs (16 atoms, 11 bands): 52 s (4,368 irreducible k-points) and 8.1 min (12,538 irreducible k-points) on 32 vCPUs (AMD EPYC).", "Together these used 9.0 vCPU-hours."]}}